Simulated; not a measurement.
{"formula": "KAl(CO3)(OH)2", "space_group": "Cmcm", "property": "dielectric response", "method": {"name": "r²SCAN perturbation theory, at 0 K", "program": "dft"}, "notes": ["Harmonic stretches of bonds to H lie several per cent above the real ones.", "Any group that turns in the real crystal, and would add to the static permittivity, is held here in one orientation.", "The indices and the reflectance, at normal incidence, hold well below the gap and above the vibrations, and the polarisability is by Clausius and Mossotti's relation. A single permittivity is a mean over directions, and the single index and the reflectance follow from the mean electronic permittivity. The principal indices are listed lowest first, and the birefringence is their spread.", "Tensors have x along a and y in the plane of a and b, and a Born tensor is that of the atom at its site's listed position, with a row for each direction of the field. An element's sites are numbered in the structure's order.", "The listed frequencies are harmonic, at Γ and transverse, with each degenerate set given once. Stability away from Γ wasn't calculated.", "The remaining notes are on the crystal's structure and ground state.", "The gap in r²SCAN is typically 20 to 30% too narrow, by our tests."], "values": {"static_permittivity": 5.59, "electronic_permittivity": 2.4, "ionic_permittivity": 3.19, "refractive_index": 1.55, "principal_refractive_indices": [1.475, 1.563, 1.606], "birefringence": 0.131, "reflectance_below_the_gap": 0.046, "electronic_polarisability_Å3_per_formula_unit": 8.03, "static_permittivity_tensor": [[6.16, 0, 0], [0, 5.2, 0], [0, 0, 5.41]], "electronic_permittivity_tensor": [[2.17, 0, 0], [0, 2.58, 0], [0, 0, 2.44]], "born_charges_e": [{"site": "K", "mean": 1.17, "tensor": [[1.19, 0, 0], [0, 1.14, 0], [0, 0, 1.19]]}, {"site": "Al", "mean": 2.9, "tensor": [[2.47, 0, 0], [0, 3.09, 0.12], [0, -0.58, 3.14]]}, {"site": "H", "mean": 0.6, "tensor": [[0.67, -0.32, 0], [-0.38, 0.75, 0], [0, 0, 0.39]]}, {"site": "C", "mean": 2.11, "tensor": [[0.21, 0, 0], [0, 3.28, 0], [0, 0, 2.84]]}, {"site": "O1", "mean": -1.53, "tensor": [[-0.92, 0, 0], [0, -2.62, 0], [0, 0, -1.04]]}, {"site": "O2", "mean": -1.45, "tensor": [[-0.65, 0, 0], [0, -1.81, -0.64], [0, -0.62, -1.91]]}, {"site": "O3", "mean": -1.48, "tensor": [[-1.5, -0.16, 0], [-0.25, -1.39, 0], [0, 0, -1.55]]}], "infrared_active_frequencies_cm-1": [109, 139, 147, 191, 199, 251, 300, 331, 381, 406, 465, 507, 517, 638, 655, 739, 761, 778, 854, 886, 1012, 1107, 1420, 1521, 3540, 3569], "permittivity_that_each_adds": [0.81, 0.22, 0.31, 0.2, 0.17, 0.0, 0.11, 0.09, 0.01, 0.09, 0.2, 0.1, 0.3, 0.19, 0.0, 0.01, 0.0, 0.02, 0.02, 0.03, 0.11, 0.01, 0.07, 0.11, 0.01, 0.02], "other_optical_frequencies_cm-1": [86, 102, 124, 131, 140, 179, 200, 202, 282, 309, 323, 331, 356, 362, 447, 515, 531, 583, 728, 755, 757, 856, 883, 993, 1006, 1030, 1106, 1431, 1488, 3532, 3573], "highest_polar_longitudinal_frequency_cm-1": 3606}, "measured": ["Measured: refractive index 1.54 (at 589 nm, middle principal value).", "Measured: refractive index 1.544 (at 589 nm, greatest principal value)."], "structure": {"cell": {"a": 6.272, "b": 11.956, "c": 5.641}, "sites": [["K", "4c", 0, 0.3419, 0.25], ["Al", "4a", 0, 0, 0], ["H", "8g", 0.2127, 0.5803, 0.25], ["C", "4c", 0, 0.788, 0.25], ["O", "4c", 0, 0.6819, 0.25], ["O", "8f", 0, 0.1584, 0.5505], ["O", "8g", 0.1998, 0.0131, 0.25]], "relaxed_in": "r²SCAN", "starting_structure": "a calculated one from the Materials Project"}, "ground_state": {"method": "r²SCAN", "program": "dft", "energy_above_hull_meV_per_atom": 0, "magnetic_order": "none"}, "notes_on_the_results": {"notes": ["Of the 3.19 that the ions add to the mean permittivity, 0.81 comes from the vibration at 109 cm⁻¹ (kinetic energy 72% K and 21% O), 0.31 from that at 147 cm⁻¹ (75% K and 16% O) and 0.30 from that at 517 cm⁻¹ (52% Al and 45% O). The polar vibrations' mean frequency, weighted by what each adds and taken over inverse squares, is 171 cm⁻¹.", "The lowest optical vibration's kinetic energy is 62% K and 34% O, and the highest one's 94% H.", "The structure's symmetry forbids piezoelectricity."], "on_the_method": {"known_error": "In our tests against measurements, in r²SCAN, electronic permittivities of main-group and closed-shell compounds were typically 4% too high (65 crystals), and static ones under 20 were 4% off (85, mostly measured at room temperature), but no tested crystal was molecular or hydrogen-bonded."}}, "run_times": {"this_property": ["r²SCAN DFPT Γ-point phonons, permittivity and Born charges with their ground state (20 atoms, 48 k-points, further k-points of its own for the field's response): 13 s on 16 vCPUs (AMD EPYC)."]}}